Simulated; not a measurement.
{"formula": "CaCu6Zn6", "space_group": "Immm", "property": "Bader charges", "method": {"name": "r²SCAN, with Bader's analysis of the density", "program": "our DFT code", "known_error": "In our tests on over 100 crystals, our DFT code's and VASP's mean charges of an element differed by 0.01 e in the median, and by about 0.3 e at most, in perchlorates, where our DFT code's match a calculation with all the electrons."}, "notes": ["Sites are numbered by element in the order of the structure's list, and are given only where an element's atoms differ by 0.05 e or more.", "A Bader charge is not an oxidation state: in a salt it's usually smaller, and in an alloy it also counts how the atoms share the space.", "Our own script averages the atoms' charges, and gives any maximum of the density on a bond between two like atoms of a non-metal or metalloid to those atoms.", "Electrons between the atoms, as in an electride, count as an atom's unless the density has a maximum there."], "structure": {"cell": {"a": 4.881, "b": 8.558, "c": 8.711}, "sites": [["Ca", "2a", 0, 0, 0], ["Cu", "4h", 0, 0.2705, 0.5], ["Cu", "8k", 0.25, 0.25, 0.25], ["Zn", "4g", 0, 0.3481, 0], ["Zn", "4i", 0, 0, 0.3518], ["Zn", "4j", 0.5, 0, 0.2084]], "relaxed_in": "r²SCAN", "starting_structure": "a calculated one from the Alexandria database"}, "values": {"mean_charges_e": {"Ca": 1.38, "Cu": -0.27, "Zn": 0.04}, "charges_of_unlike_sites_e": {"Zn1": 0.07, "Zn2": 0.06, "Zn3": -0.02}, "mean_basin_volumes_Å3": {"Ca": 12.8, "Cu": 13.7, "Zn": 14.5}}, "ground_state": {"method": "r²SCAN", "program": "our DFT code", "energy_above_hull_meV_per_atom": 12, "magnetic_order": "none"}, "run_times": {"this_property": ["Our DFT code, r²SCAN single point with Bader charges (13 atoms, 500 k-points): 15 s on 16 vCPUs (AMD EPYC)."]}}